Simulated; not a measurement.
{"material": "amorphous As₅₀Ga₁₇Se₃₃", "nominal_atomic_percent": {"As": 50.0, "Ga": 17.0, "Se": 33.0}, "how_its_cells_were_made": "A learned potential (a NEP) cooled 6 melts of about 100 atoms (starting temperature 1200 K) at 0.7 K/ps, under 0.3 GPa, and another, PET-MAD, annealed them. VASP, in r²SCAN+rVV10 without spin, then relaxed each glass's atoms and volume at 0 K. The melts were cooled under a load, which was chosen to bring six trial glasses near their measured densities. So fast a quench leaves more disorder than a real glass has, and the composition may really crystallise or unmix.", "cell": "Number 3 of 6. One cell's values scatter about the glass's.", "atoms_in_the_cell": {"As": 49, "Ga": 17, "Se": 32}, "structure": {"method": "A learned potential's quench, last relaxed in r²SCAN+rVV10 by our DFT code.", "cubic_cell_side_angstrom": 13.717, "positions_angstrom": {"As": [[7.94, 4.54, 4.45], [0.91, 12.23, 3.74], [3.59, 5.3, 6.83], [11.8, 13.17, 4.21], [3.87, 3.37, 8.38], [8.79, 4.07, 11.83], [11.1, 2.43, 6.07], [11.61, 12.75, 8.81], [0.08, 10.2, 2.67], [12.13, 3.17, 9.35], [5.07, 4.19, 10.39], [3.33, 12.02, 4.04], [3.33, 8.91, 1.51], [0.72, 0.93, 6.57], [3.56, 0.68, 1.75], [2.69, 11.11, 0.52], [9.54, 6.78, 0.27], [9.39, 12.91, 4.63], [11.45, 10.87, 3.33], [11.94, 9.08, 11.58], [0.71, 1.15, 10.2], [4.95, 2.85, 6.05], [9.53, 0.04, 9.66], [8.93, 2.46, 3.55], [13.19, 12.8, 10.77], [2.29, 0.22, 8.43], [10.12, 3.8, 7.93], [11.78, 0.37, 12.32], [5.82, 0.59, 5.04], [13.4, 11.37, 0.47], [9.73, 12.76, 11.93], [6.48, 5.23, 2.49], [10.58, 1.94, 10.85], [4.48, 12.08, 1.87], [12.32, 1.24, 7.83], [11.8, 0.46, 1.9], [8.91, 1.31, 5.79], [0.09, 12.25, 6.28], [5.02, 8.82, 13.32], [4.69, 3.65, 3.09], [11.03, 11.94, 1.11], [7.56, 6.06, 12.67], [6.98, 4.01, 6.64], [3.51, 0.75, 4.27], [7.13, 2.79, 10.33], [6.89, 1.22, 2.86], [5.36, 2.22, 1.23], [0.45, 13.49, 1.5], [5.88, 6.21, 6.82]], "Ga": [[8.7, 9.18, 10.68], [1.77, 7.51, 0.15], [4.52, 10.55, 5.85], [6.08, 9.93, 8.79], [0.65, 6.84, 10.48], [5.85, 6.25, 9.27], [9.91, 6.07, 4.8], [11.73, 5.87, 13.22], [13.03, 6.57, 6.76], [8.21, 0.68, 13.08], [6.84, 8.67, 2.96], [8.31, 9.75, 5.77], [1.06, 3.82, 12.4], [2.96, 7.55, 7.68], [0.09, 4.3, 4.38], [13.06, 6.92, 3.11], [2.43, 4.44, 2.29]], "Se": [[2.68, 5.19, 0.01], [5.18, 11.83, 7.69], [6.25, 1.05, 11.72], [11.55, 5.0, 3.32], [10.55, 6.13, 7.21], [7.85, 8.64, 7.77], [7.0, 10.77, 10.84], [1.64, 8.55, 11.75], [11.93, 6.73, 10.93], [0.18, 4.35, 6.71], [10.77, 9.83, 9.62], [4.32, 10.98, 12.46], [13.06, 7.64, 0.83], [0.56, 7.97, 8.31], [6.52, 10.62, 4.39], [3.09, 8.75, 5.6], [7.03, 9.56, 0.77], [1.5, 4.69, 10.24], [9.12, 8.24, 3.93], [1.87, 1.49, 12.26], [1.59, 6.2, 3.73], [8.92, 2.86, 0.15], [0.9, 2.66, 2.91], [1.56, 11.64, 8.09], [9.87, 8.99, 13.0], [8.08, 6.82, 10.41], [4.39, 8.26, 9.54], [12.62, 8.22, 5.07], [9.74, 11.5, 6.5], [7.89, 13.24, 1.53], [12.59, 3.71, 13.36], [5.18, 7.0, 3.31]]}}, "density": {"method": "The volume that VASP's r²SCAN+rVV10 gave after the learned potential's quench.", "known_error": "It was about 4% under the measured density in 32 chalcogenide glasses and films.", "g_per_cm3": 4.75}, "thermal_conductivity": {"method": "Calculated by the harmonic theory of Allen and Feldman, in r²SCAN+rVV10 without spin, by our plane-wave PAW DFT code. That relaxed the cell's atoms again at its volume, to 0.003 eV/Å, and found its force constants by perturbation theory, at 420 eV and Γ. They were interpolated to 4×4×4 wavevectors, with the long-ranged forces of the Born charges. A mode's diffusivity sums its couplings to the others by the heat flux, and we gave that sum's delta function a Gaussian's standard deviation of 0.51 meV, which is four spacings of the lower half of the modes. The modes have Bose–Einstein statistics, and the structure is frozen at every temperature. Anharmonicity, the long free paths of sound waves, any electrons' heat and a film's interfaces are left out.", "known_error": "It usually reads low, and it failed its check on changes. For about 35 chalcogenide glasses and films at room temperature, it gave a median of about 0.75 of the measured value, and 0.6 to 1.15 for eight in ten. Most bulk selenides read about 0.7, as did Ge₂Sb₂Te₅, the best-measured film, while one laboratory's films and two Te-rich glasses mostly read high. It followed the changes among bulk Ge–Ga–Se glasses, but among like tellurides it did worse than assuming none. Other temperatures are unchecked, and many such glasses soften or crystallise below 600 K.", "at_300_k_w_per_m_k": 0.169, "along_x_y_and_z_at_300_k_w_per_m_k": [0.184, 0.147, 0.177], "by_temperature_w_per_m_k": {"100 K": 0.148, "150 K": 0.16, "200 K": 0.165, "250 K": 0.168, "300 K": 0.169, "400 K": 0.171, "500 K": 0.172, "600 K": 0.172}}, "dielectric_response": {"method": "Perturbation theory in r²SCAN+rVV10 by our DFT code, on one shifted k-point, with the ions' part from the harmonic modes at Γ. One soft mode can dominate that part in a cell.", "known_error": "These weren't checked against measurements, and defect levels in a quenched cell's gap can inflate them. In 99 chalcogenide cells the electronic constant was a median 6% above that of a method in VASP, and the static one 9%. In this cell, the program warned that the k-points may be too few for this response.", "electronic_dielectric_constant": 10.4, "static_dielectric_constant": 14.9, "mean_born_charges_e": {"As": 0.28, "Ga": 2.59, "Se": -1.81}}, "run_times": ["r²SCAN+rVV10 relaxation, perturbation theory with a field and Allen–Feldman sums in our DFT code (98 atoms): 3,378 s on 16 vCPUs (AMD EPYC)."]}